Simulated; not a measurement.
{"formula": "IrS2", "space_group": "Pnma", "property": "each d shell's own U and V, and the gap and moments with them", "method": {"name": "linear response for U and V, starting from the crystal as relaxed in r²SCAN", "program": "dft", "settings": {"element": "Ir"}, "run_in": "PBEsol+U+V", "as_run": ["The DFT code calculated U and V by linear response in PBEsol, without spin and with no atom moved, and repeated that until they were self-consistent."], "by_quantity": ["band gap: PBEsol with its own U and V"], "in_general": "U, the repulsion within a d shell, and V, that with the ligands' p shells, come from their occupations' response to shifted levels, self-consistently in PBEsol, on the ground state's structure and magnetic order. A U belongs to its functional and orbitals, here the 2+ ions'. Gaps missed measured ones by 0.7 eV on average. A 3d oxide's valence top can be falsely O p, as in LiCoO₂. The DFT code calculates the states, their responses and each U and V. Our own scripts take means, gaps and orbitals' shares from its outputs, and the middle of any V that it gives only as a range.", "caveats": ["U and V are calculated, but the orbitals on which they act were chosen here partly for giving gaps nearer to some measured ones, perhaps including this crystal's."]}, "notes": ["The DFT code calculated U and V by linear response in PBEsol, without spin and with no atom moved, and repeated that until they were self-consistent."], "structure": {"cell": {"a": 19.947, "b": 3.58, "c": 5.655}, "sites": [["Ir", "4c", 0.0773, 0.25, 0.0733], ["Ir", "4c", 0.3039, 0.25, 0.0588], ["S", "4c", 0.1236, 0.25, 0.4531], ["S", "4c", 0.2633, 0.25, 0.6793], ["S", "4c", 0.3591, 0.25, 0.4366], ["S", "4c", 0.4914, 0.25, 0.7232]], "relaxed_in": "r²SCAN", "starting_structure": "a measured one from the Crystallography Open Database"}, "values": {"mean_U_by_linear_response_in_eV": 5.18, "mean_V_to_the_ligands_by_linear_response_in_eV": 0.52, "band_gap_by_PBEsol+U+V_in_eV": 0.39, "largest_moment_of_an_atom_by_PBEsol+U+V_in_μB": 0, "d_share_of_the_valence-band_top_by_PBEsol+U+V_in_%": 14}, "notes_on_the_results": {"notes": ["U: Ir1 5.12 and Ir2 5.23 eV. V: Ir–S 0.52 eV at 2.29 Å and 0.51 eV at 2.41 Å, with 0.48 to 0.62 eV at lengths between.", "Raising the d levels of one Ir atom drives electrons out of its shell at 0.363 per eV with the potential held, and at 0.132 once the other electrons have responded, on average over the Ir atoms. U is roughly the difference of those two rates' reciprocals.", "Occupations of the natural d orbitals, out of 1: Ir1, 7.72 electrons, 0.95, 0.91 × 2, 0.56, 0.53 of each spin; Ir2, 7.76 electrons, 0.95, 0.92 × 2, 0.55 × 2 of each spin.", "Band gap: U and V give 0.39 eV, the same U alone gives 0.31 eV, and plain PBEsol gives 0.50 eV. A U lowers any orbital that bonding has more than half filled, even a formally empty one, and so can narrow a gap.", "Within 0.3 eV of the k-mesh's band edges, the valence band is 81% S p and 14% Ir d, and the conduction band 60% S p and 27% Ir d. Here d is counted on the 2+ ions' orbitals."]}, "run_times": {"this_calculation": ["PBEsol+U+V self-consistent Hubbard parameters by DFPT with ground states and bands (24 atoms, 8 k-points, 4-point q-mesh): 8.6 min on 16 vCPUs (AMD EPYC)."]}}